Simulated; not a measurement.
{"formula": "LiPaPd2As2", "space_group": "P-3m1", "property": "spin–orbit splittings at the band edges", "method": {"name": "r²SCAN with spin–orbit coupling", "program": "dft", "known_error": "In our tests on 11 semiconductors with no atom heavier than tellurium, r²SCAN's split-off energies were typically 5% under the measured ones (in Carrier and Wei, arXiv:cond-mat/0403409), while its gaps are usually too narrow, and its spin splittings have had only one test against measurement (Sakano et al., arXiv:1205.3005)."}, "notes": ["The bands, and so the gap, were made self-consistent with spin–orbit coupling, with no atom moved.", "The crystal has an inversion, which with time reversal keeps every level twofold, so no band's spins are split.", "The remaining notes are on the crystal's structure and ground state.", "Few compounds of Pa have been made, so a missing competing phase is likelier than usual.", "The ground state's two gaps alone don't show whether spin–orbit coupling has inverted the bands.", "With spin–orbit coupling a gap in r²SCAN is usually too narrow, unless the bands are inverted, so it needn't be nearer the real one than the gap without."], "caution": "Some of these results are doubtful; see the notes after them.", "values": {"r²SCAN_gap_without_the_coupling_eV": 0.37, "r²SCAN_gap_with_the_coupling_eV": 0.26, "valence_top_at": "Γ", "conduction_bottom_at": "H", "valence_spin_splitting_meV": 0, "valence_spin_splitting_coefficient_α_eV_Å": 0, "conduction_spin_splitting_meV": 0, "conduction_spin_splitting_coefficient_α_eV_Å": 0}, "structure": {"cell": {"a": 4.233, "c": 6.672}, "sites": [["Li", "1a", 0, 0, 0], ["Pa", "1b", 0, 0, 0.5], ["Pd", "2d", "1/3", "2/3", 0.1605], ["As", "2d", "1/3", "2/3", 0.7409]], "relaxed_in": "r²SCAN", "starting_structure": "a calculated one from the Alexandria database"}, "ground_state": {"method": "r²SCAN", "program": "dft", "energy_above_hull_meV_per_atom": 0, "magnetic_order": "none"}, "notes_on_the_results": {"notes": ["In so narrow a gap the coupling may have inverted the bands, which this calculation doesn't check.", "Without the coupling, neither edge is a threefold level that lies clear of the other bands, so no split-off energy is given.", "The remaining notes are on the crystal's structure and ground state.", "In r²SCAN, a gap as narrow as this crystal's is often half the real one, or less."]}, "run_times": {"this_property": ["r²SCAN+SOC single point with band energies (6 atoms, 196 k-points, with a search for the band edges over many further k-points): 7 s on 16 vCPUs (AMD EPYC)."]}}